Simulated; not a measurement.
{"formula": "SrRhPdAs2", "space_group": "I-4m2", "property": "orbital make-up of the electronic states", "method": {"name": "r²SCAN, with Löwdin's projections of the states", "program": "our DFT code", "known_error": "In our tests on 61 crystals, our DFT code and VASP agreed within 0.05 eV on a centre and 1 point on a share nine times in ten, but another choice of orbitals often changes a share by 10 to 60% of itself, and typically moves a centre by 0.1 eV, or by 0.3 for an early metal's d and 0.7 for a metal's p."}, "notes": ["Our DFT code projects the states on free atoms' orbitals, made orthogonal by Löwdin's method, and our own script averages over energy, so counts and shares are approximate.", "A shell's centre is the mean energy of the middle 80% of its filled states, over all its element's atoms, and its marks are the means around their 10% and 90% points. Its count includes its share of the bonds, so a formally empty shell has one too.", "Energies are from the Fermi level, and states are counted down to −12 eV, or −17 for As 4s and As 4p. A shell may have gaps between its marks, so its centre is a mean and needn't be a level. Weight in a distant band can pull a mark far out, and the centre too.", "Densities of states are of both spins, and are converged to about 5%, except beside narrow peaks and in dips. Those at the Fermi level are averaged over about 0.1 eV, so beside a steep edge they take in its tail.", "The rest of the states lies in shells that aren't named, such as most elements' outer s, or in no orbital, as between the atoms. Most metals' empty p shells aren't projected on, so their neighbours' counts and shares take in part of that weight.", "The empty d shell of Sr is projected on for the shares, and not for the counts.", "The d shell of Sr is wide enough to take in part of the neighbours' states, so its weight at the Fermi level can be too high."], "values": {"filled_shells": {"Rh 4d": {"electrons_per_atom": 8.5, "centre_eV": -2.54, "lower_mark_eV": -4.8, "upper_mark_eV": -0.6}, "Pd 4d": {"electrons_per_atom": 9.3, "centre_eV": -3.65, "lower_mark_eV": -5.4, "upper_mark_eV": -1.7}, "As 4s": {"electrons_per_atom": 1.7, "centre_eV": -11.77, "lower_mark_eV": -12.8, "upper_mark_eV": -6.0}, "As 4p": {"electrons_per_atom": 3.7, "centre_eV": -4.11, "lower_mark_eV": -5.9, "upper_mark_eV": -0.8}}, "states_at_the_fermi_level_per_eV_per_atom": 0.68, "mean_states_per_eV_per_atom_in_ranges_from_the_fermi_level": {"−1.5 to 0 eV": 0.58, "−0.3 to 0 eV": 0.83, "0 to 0.3 eV": 0.59, "0 to 1.5 eV": 0.43}, "shares_at_the_fermi_level_percent": {"Rh 4d": 37, "As 4p": 28, "Pd 4d": 14, "Sr 4d": 14, "As 4s": 3, "the rest": 5}, "states_at_the_fermi_level_per_eV_per_atom_of_its_element": {"Sr 4d": 0.46, "Rh 4d": 1.25, "Pd 4d": 0.49, "As 4s": 0.05, "As 4p": 0.47}}, "structure": {"cell": {"a": 4.333, "c": 10.513}, "sites": [["Sr", "2a", 0, 0, 0], ["Rh", "2c", 0, 0.5, 0.25], ["Pd", "2d", 0, 0.5, 0.75], ["As", "4e", 0, 0, 0.3689]], "relaxed_in": "r²SCAN", "starting_structure": "a calculated one from the Alexandria database"}, "ground_state": {"method": "r²SCAN", "program": "our DFT code", "energy_above_hull_meV_per_atom": 76, "magnetic_order": "none"}, "notes_on_the_results": {"notes": ["Within 1.5 eV of the Fermi level the density of states, per eV and atom and averaged over about 0.1 eV, is highest (0.89) at −0.20 eV. It stays above half of that from −0.72 to +0.33 eV. Within 1.5 eV of the Fermi level it is lowest (0.31) at −0.95 eV."]}, "run_times": {"this_property": ["Our DFT code, r²SCAN single point with density of states, 2 runs (5 atoms, 9×9×9 k-mesh, 16×16×16 k-mesh for the density of states): 52 to 58 s each on 4 vCPUs (AMD EPYC).", "Of these, the runs added for the analysis of the shells (methods run: r²SCAN) used 3.5 vCPU-minutes.", "Of these, the runs added for the analysis of the Fermi level (methods run: r²SCAN) used 3.9 vCPU-minutes.", "A calculation may also rest on runs that weren't added for it."]}}